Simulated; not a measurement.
{"formula": "Ga4SnSb2Te", "space_group": "I-42m", "property": "Pockels effect", "method": {"name": "r²SCAN perturbation theory for χ⁽²⁾, the Raman tensors and the Born charges, and r²SCAN+rVV10 finite displacements for the vibrations at Γ, in a clamped cell at 0 K and at low optical frequency", "program": "The DFT code, with our own scripts for combining those by Veithen, Gonze and Ghosez's formula", "known_error": "The error of these figures isn't known, since our tests against measurement counted no such run."}, "notes": ["If spin–orbit coupling, which this response leaves out, makes the real gap narrower than r²SCAN's is without it, the electrons' response is probably larger, and if it closes or inverts the gap these values don't hold.", "The remaining notes are on the crystal's structure and ground state.", "The ground state's two gaps alone don't show whether spin–orbit coupling has inverted the bands.", "Without spin–orbit coupling, a narrow gap in r²SCAN+rVV10 of a compound of Sb, Te, Hg or Tl can be too wide as well as too narrow.", "With spin–orbit coupling a gap in r²SCAN+rVV10 is usually too narrow, unless the bands are inverted, so it needn't be nearer the real one than the gap without."], "caution": "Some of these results are doubtful; see the notes after them.", "values": {"largest_r_pm_per_V": null, "largest_n3r_pm_per_V": null, "largest_n3r_over_the_permittivity_along_the_field_pm_per_V": null}, "structure": {"cell": {"a": 6.131, "c": 12.32}, "sites": [["Ga", "8i", 0.2408, 0.2408, 0.1265], ["Sn", "2a", 0, 0, 0], ["Sb", "4d", 0, 0.5, 0.25], ["Te", "2b", 0, 0, 0.5]], "relaxed_in": "r²SCAN+rVV10", "starting_structure": "a calculated one from the Alexandria database"}, "ground_state": {"method": "r²SCAN+rVV10", "program": "dft", "energy_above_hull_meV_per_atom": 21, "magnetic_order": "none"}, "notes_on_the_results": {"notes": ["This run failed a check, so its figures are only in these notes, as calculated, and aren't given as values. In r²SCAN+rVV10 the least direct gap is only 0.46 eV, under our limit of 0.7 eV, below which a response of third order depends strongly on the gap, and may not be converged.", "The electrons' response keeps r²SCAN's own gap, which is about 0.5 eV on its k-mesh, though a mesh can miss the band edges. The cell is clamped, as above its acoustic resonances, so the part that a piezoelectric strain adds is left out.", "r in pm/V, with its electrons' and its ions' parts in brackets, and x, y and z along a, b and c: r₆₃ = +6.08 (+7.04, −0.95), r₄₁ = +5.98 (+6.94, −0.96), and symmetry gives the rest.", "The largest coefficient for any polarisation of the light and direction of the field is 6.95 pm/V, for light polarised at θ = 55° from z and φ = 45° from x, and a field at θ = 54° from z and φ = 45° from x. The clamped permittivity along that field is 17.5.", "Of that coefficient, taken as positive, the electrons give +8.05 pm/V and the ions −1.10. The ions' largest parts come from the vibrations at 232 cm⁻¹ (−0.38 pm/V, with its kinetic energy 62% on Ga, 27% on Sn and 11% on Sb), 214 cm⁻¹ (−0.33 pm/V, with 60% on Ga and 37% on Sb) and 241 cm⁻¹ (−0.24 pm/V, with 64% on Ga and 28% on Sn).", "The electrons' refractive index n at low frequency is 3.949 for light polarised across c and 3.977 along it. A field E changes the refractive index n by −n³rE/2.", "The product n³r reaches 431 pm/V, for about the same light and field as r.", "The ratio of n³r to the clamped permittivity along the field reaches 24.7 pm/V, for about the same light and field as r."]}, "run_times": {"this_property": ["r²SCAN DFPT Raman tensors and χ⁽²⁾ with their ground state (8 atoms, 4×4×4 k-mesh, 7×7×7 k-mesh for the density and further k-points of its own for the field's response): 44 min on 16 vCPUs (AMD EPYC).", "r²SCAN+rVV10 finite-difference Γ-point phonons with their ground state (8 atoms, 200 k-points): 2.5 min on 16 vCPUs (AMD EPYC).", "r²SCAN DFPT permittivity and Born charges with their ground state (8 atoms, 200 k-points, further k-points of its own for the field's response): 2.6 min on 16 vCPUs (Intel Xeon).", "Together these used 13 vCPU-hours."]}}